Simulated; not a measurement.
{"formula": "AgCd2GaTe4", "space_group": "I-42m", "property": "dielectric response", "method": {"name": "r²SCAN perturbation theory for the field, and r²SCAN+rVV10 finite displacements for the vibrations, at 0 K", "program": "dft", "known_error": "In our tests against measurements, in r²SCAN, electronic permittivities over 5, in transition metals' compounds, were typically 16% too high (12 crystals), and static ones under 20 in those compounds were 13% off (10, mostly measured at room temperature)."}, "notes": ["In our tests on crystals that have gaps under 1.5 eV and no Pb or Bi, the electronic permittivity was up to 40% off.", "The indices and the reflectance, at normal incidence, hold well below the gap and above the vibrations, and the polarisability is by Clausius and Mossotti's relation. A single permittivity is a mean over directions, and the single index and the reflectance follow from the mean electronic permittivity. The principal indices are listed lowest first, and the birefringence is their spread.", "Tensors have x along a and y in the plane of a and b, and a Born tensor is that of the atom at its site's listed position, with a row for each direction of the field.", "The listed frequencies are harmonic, at Γ and transverse, with each degenerate set given once. Stability away from Γ wasn't calculated.", "The static permittivity is for a cell that keeps its shape, so it leaves out any part from a piezoelectric strain.", "The values leave out spin–orbit coupling.", "The remaining notes are on the crystal's structure and ground state.", "r²SCAN+rVV10 puts Cu's and Ag's filled d levels too high, so such a compound's gap is typically 0.6 to 1.1 eV too narrow, and can close.", "With spin–orbit coupling a gap in r²SCAN+rVV10 is usually too narrow, so it needn't be nearer the real one than the gap without."], "caution": "Some of these results are doubtful; see the notes after them.", "values": {"static_permittivity": 11.2, "electronic_permittivity": 8.51, "ionic_permittivity": 2.67, "refractive_index": 2.92, "principal_refractive_indices": [2.914, 2.919, 2.919], "birefringence": 0.004, "reflectance_below_the_gap": 0.24, "electronic_polarisability_Å3_per_formula_unit": 44.2, "static_permittivity_tensor": [[11.2, 0, 0], [0, 11.2, 0], [0, 0, 11.1]], "electronic_permittivity_tensor": [[8.52, 0, 0], [0, 8.52, 0], [0, 0, 8.49]], "born_charges_e": [{"site": "Ag", "mean": 1.11, "tensor": [[1.21, 0, 0], [0, 1.21, 0], [0, 0, 0.92]]}, {"site": "Cd", "mean": 2.24, "tensor": [[2.2, 0.17, 0], [-0.17, 2.2, 0], [0, 0, 2.32]]}, {"site": "Ga", "mean": 2.57, "tensor": [[2.56, 0, 0], [0, 2.56, 0], [0, 0, 2.61]]}, {"site": "Te", "mean": -2.04, "tensor": [[-2.04, 0.02, 0.42], [0.02, -2.04, 0.42], [0.32, 0.32, -2.04]]}], "infrared_active_frequencies_cm-1": [30, 51, 57, 112, 124, 139, 146, 149, 196, 199], "permittivity_that_each_adds": [0.08, 0.01, 0.09, 0.36, 0.02, 0.6, 0.01, 0.75, 0.25, 0.5], "other_optical_frequencies_cm-1": [45, 123, 124, 140, 163], "highest_polar_longitudinal_frequency_cm-1": 210}, "structure": {"cell": {"a": 6.426, "c": 12.538}, "sites": [["Ag", "2a", 0, 0, 0], ["Cd", "4d", 0, 0.5, 0.25], ["Ga", "2b", 0, 0, 0.5], ["Te", "8i", 0.2396, 0.2396, 0.3823]], "relaxed_in": "r²SCAN+rVV10", "starting_structure": "a guess, made by putting other elements into another crystal's structure, and relaxing or resizing it with learned potentials"}, "ground_state": {"method": "r²SCAN+rVV10", "program": "dft", "energy_above_hull_meV_per_atom": 6, "magnetic_order": "none"}, "notes_on_the_results": {"notes": ["The least direct gap is only 0.96 eV in r²SCAN, whose gaps are usually too narrow, so the electronic permittivity and the figures that follow from it may be too large. In our tests r²SCAN's ε∞ was 7% above measurement in GaAs, but 29% in Cu₂O, whose band edge has d states.", "Of the 2.67 that the ions add to the mean permittivity, 0.75 comes from the vibration at 149 cm⁻¹ (kinetic energy 57% Te and 42% Cd), 0.60 from that at 139 cm⁻¹ (66% Cd and 32% Te) and 0.50 from that at 199 cm⁻¹ (70% Ga and 30% Te). The lowest vibration that adds 0.1 or more is at 112 cm⁻¹ (48% Ag, 28% Cd and 19% Te), and adds 0.36. The polar vibrations' mean frequency, weighted by what each adds and taken over inverse squares, is 134 cm⁻¹. That leaves out those under 57 cm⁻¹, which together add only 0.08.", "The lowest optical vibration's kinetic energy is 40% Te, 31% Ag and 27% Cd, and the highest one's 70% Ga and 30% Te."]}, "run_times": {"this_property": ["r²SCAN+rVV10 finite-difference Γ-point phonons with their ground state (8 atoms, 5×5×5 k-mesh): 3.1 min on 16 vCPUs (AMD EPYC).", "r²SCAN DFPT permittivity and Born charges with their ground state (8 atoms, 5×5×5 k-mesh, 10×10×10 k-mesh for the field's response in a reduced basis): 3.5 min on 16 vCPUs (AMD EPYC).", "Together these used 1.8 vCPU-hours."]}}